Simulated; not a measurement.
{"formula": "Cu2HgSnSe4", "space_group": "Pmn2_1", "property": "electric field gradients and quadrupole couplings", "method": {"name": "r²SCAN+rVV10", "program": "dft", "known_error": "These runs use's own PAW data, which differ from the ground state's."}, "notes": ["The gradients are for atoms at rest. Vzz is the tensor's principal value of largest size. A coupling is the size of eQVzz/h, for the isotope's tabulated quadrupole moment Q (Stone, IAEA, INDC(NDS)-0833, 2021). A site's number counts its element's sites in the structure's order.", "Spin–orbit coupling is left out, which can move the gradients at and beside Hg and Sn. In our tests it moved some heavy elements' by next to nothing, and Bi's in Bi₂Se₃ by over half.", "We haven't compared a gradient at Hg with measurement, so the known error doesn't cover it.", "The remaining notes are on the crystal's structure and ground state.", "r²SCAN+rVV10 puts Cu's and Ag's filled d levels too high, so such a compound's gap is typically 0.6 to 1.1 eV too narrow, and can close."], "caution": "Some of these results are doubtful; see the notes after them.", "structure": {"cell": {"a": 8.212, "b": 7.027, "c": 6.734}, "sites": [["Cu", "4b", 0.2496, 0.1656, 0], ["Hg", "2a", 0, 0.3434, 0.4963], ["Sn", "2a", 0, 0.6696, 0.0016], ["Se", "2a", 0, 0.3152, 0.1011], ["Se", "2a", 0, 0.7033, 0.6192], ["Se", "4b", 0.2453, 0.8516, 0.1437]], "relaxed_in": "r²SCAN+rVV10", "starting_structure": "a calculated one from the Open Quantum Materials Database"}, "values": {"sites": {"Cu": {"Vzz_1e21_V_per_m2": -0.99, "asymmetry": 0.86, "isotope": "63Cu", "quadrupole_coupling_size_MHz": 5.29, "highest_NQR_line_MHz": 2.95}, "Hg": {"Vzz_1e21_V_per_m2": -2.79, "asymmetry": 0.47, "Vzz_axis": "at 34° to its shortest bond (to Se)", "isotope": "201Hg", "quadrupole_coupling_size_MHz": 26.1, "highest_NQR_line_MHz": 13.5}, "Sn": {"Vzz_1e21_V_per_m2": 1.2, "asymmetry": 0.65}, "Se1": {"Vzz_1e21_V_per_m2": 22.1, "asymmetry": 0.78}, "Se2": {"Vzz_1e21_V_per_m2": 22.5, "asymmetry": 0.66}, "Se3": {"Vzz_1e21_V_per_m2": 21.1, "asymmetry": 0.66}}}, "ground_state": {"method": "r²SCAN+rVV10", "program": "dft", "energy_above_hull_meV_per_atom": 12, "magnetic_order": "none"}, "notes_on_the_results": {"notes": ["At Cu, Sn, Se1, Se2 and Se3, a coarser mesh of k-points may change the gradient by up to a quarter, or by 0.04 × 10²¹ V/m² where it is small.", "Where the asymmetry is near 1, Vzz's sign and axis say little.", "The remaining notes are on the crystal's structure and ground state.", "Another structure of this formula, a measured one (COD 1531986) in space group I-42m, lies 6 meV per atom below the crystal."]}, "run_times": {"this_property": ["r²SCAN+rVV10 single point with electric field gradients (16 atoms, 490 k-points): 2.5 min on 4 vCPUs (Intel Xeon).", "r²SCAN+rVV10 single point with electric field gradients on a coarser k-mesh as a check (16 atoms, 240 k-points): 4.9 min on 4 vCPUs (Intel Xeon).", "Together these used 29 vCPU-minutes."]}}